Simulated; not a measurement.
{"material": "amorphous La₂Si₂O₇", "defect": "interstitial Cl", "method": "These results are calculated by density functional theory, in the hybrid HSE06 unless a key names another functional. The film is modelled by 6 periodic cells, with no surface, which were chosen from 8 for a low energy, a wide gap and few dangling bonds. First the learned potential PET-MAD-S 1.6 quenched them from the melt at about 70 K/ps, with springs to keep hot anions from pairing. r²SCAN then aged each by keeping whichever of over 100 local disturbances lowered it, and r²SCAN+rVV10 relaxed it to zero stress. Plain r²SCAN then relaxed its atoms once more. Each site is a random hollow of a cell. The film only relaxes about the defect, and isn't melted or annealed with it, so an impurity that was there during growth may be bonded otherwise. The search can move the defect by a bond or more, and to another place at each charge. Our plane-wave PAW DFT code relaxed each charge at fixed volume and spin, first in r²SCAN (500 eV) from distorted starts and from the neighbouring charges' structures, and then in HSE06 (450 eV) from the best of those, at Γ. Spin–orbit coupling and zero-point motion are left out. Charged cells have Kumagai and Oba's correction, and vertical levels that of Gake et al., both in our own code, with the film's dielectric constants from perturbation theory in r²SCAN, at Γ in one to three of its cells.", "known_error": "In our tests, mostly on vacancies, H and main-group guests in oxides and nitrides, a site's thermodynamic level in HSE06 moved by 0.05 eV in VASP at the same structures (root mean square), by 0.2 in a cell four times as large, and by 0.2 with 60% more starts, which moved a mean of six sites by 0.1. Most hardly moved, and a few by 1 eV or more. Those starts moved HSE06's vertical levels by 0.4 eV, and formation energies in both HSE06 and r²SCAN by 0.2, apart from two sites in Si₃N₄. Where we compared them, HSE06's gaps of such cells lay from about 1.5 eV under measured ones (SiO₂ and AlN) to about 1 over (Nb₂O₅), so whether a level near an edge is in a real film's gap isn't settled.", "check_against_measurements": "In HSE06, eleven vertical levels in amorphous oxides were 0.9 eV from measured absorption, photoemission and detrapping energies (root mean square), which misses our bar of 0.6, though an absorption also has the attraction that these leave out. The error in a change was 1.2 eV, against 2.1 for predicting none. HSE06's thermodynamic levels in two silicate glasses failed against redox potentials in melts: under 80% of pairs were in order, and changes were worse than predicting none. A melt compensates each charge and these cells don't, and the errors follow the defect's charge, by about 1 eV for each unit.", "definitions": "A level is the Fermi level at which two relaxed charges are equal in energy, whatever barrier lies between them. A vertical level keeps the atoms of its first charge, and has no attraction between electron and hole. Each method's edges are its own highest filled and lowest empty levels of the same cell with nothing added. They can be tail states, and they and the film's own traps can lie on the miscoordinated atoms that a fast quench leaves. U is the level at which a charge gains an electron less that at which it loses one. It is given only at sites where every carrier is on or beside the defect, so its mean needn't be the difference of the mean levels. A carrier counts as spread if under about half of it lies in a sphere of 15 atoms' volume. So small a cell can't hold a shallow, hydrogen-like state. A state with no unpaired electron is spin-restricted. Each method has its own state of each charge, which is the lowest that it found, except that one with a spread carrier has to be 0.7 eV lower to count, and one with a carrier trapped elsewhere 0.5 eV. Charges that weren't tried can be lower, as the film itself can trap further carriers. A bond is any contact within 0.45 Å of the covalent radii's sum that no third atom bridges at over 80°. Formation energies have the Fermi level at the method's own valence edge, and exchange atoms with Cl₂ molecules. They leave out what the glass itself gained, where undoing the defect shows a gain. An atom's spin or share is that in its Voronoi cell.", "charges_tried": ["+1", "0", "−1"], "site": "5 of 6", "place_angstrom": [9.01, 0.42, 5.47], "the_host_cells_atoms_by_number_of_bonds_in_r2scan": {"La": {"7": 4, "8": 13, "9": 3}, "O": {"2": 2, "3": 37, "4": 31}, "Si": {"4": 20}}, "structure_before_relaxing_made_from_the_r2scan_host": {"lattice_angstrom": [[11.786, 0.058, 0.11], [0.051, 11.281, -0.24], [0.107, -0.241, 11.636]], "positions_angstrom": {"La1": [4.78, 4.21, 3.66], "La2": [4.64, 8.33, 8.77], "La3": [4.33, 10.48, 3.99], "La4": [0.31, 7.92, 4.21], "La5": [5.18, 3.74, 9.41], "La6": [7.48, 11.22, 8.01], "La7": [5.59, -0.11, 11.48], "La8": [0.71, 4.44, 2.29], "La9": [8.58, 6.7, 8.09], "La10": [9.68, 0.58, 11.57], "La11": [11.52, 8.8, 8.54], "La12": [2.45, 5.19, 6.98], "La13": [11.77, 4.0, 9.86], "La14": [10.41, 7.96, 0.88], "La15": [6.3, 6.34, 0.72], "La16": [2.99, 0.35, 8.51], "La17": [12.07, 11.17, 2.31], "La18": [8.87, 5.41, 3.88], "La19": [8.49, 3.2, 6.7], "La20": [7.99, 10.57, 2.6], "O21": [4.79, 10.36, 1.65], "O22": [6.49, 4.02, 1.76], "O23": [2.78, 7.4, 10.29], "O24": [6.23, 8.9, 3.96], "O25": [8.56, 5.87, 1.37], "O26": [8.06, 9.65, 6.59], "O27": [0.55, 6.13, 5.84], "O28": [2.44, 9.76, 0.33], "O29": [11.92, 0.78, 7.49], "O30": [6.97, 8.13, 9.32], "O31": [4.5, 5.45, 10.89], "O32": [4.48, 1.74, 5.13], "O33": [2.77, 1.44, 0.52], "O34": [9.53, 3.14, 4.54], "O35": [11.97, 8.89, 2.26], "O36": [10.41, 8.49, 6.34], "O37": [2.8, 3.29, 2.46], "O38": [3.59, 2.59, 7.53], "O39": [2.21, 9.66, 9.34], "O40": [0.2, 4.15, 7.41], "O41": [1.77, 1.69, 9.85], "O42": [11.02, 6.5, 8.27], "O43": [6.56, 6.21, 3.85], "O44": [0.2, 0.73, 0.2], "O45": [4.75, 5.94, 8.18], "O46": [3.5, 8.15, 1.96], "O47": [9.35, 1.18, 7.39], "O48": [9.44, 8.17, 9.94], "O49": [12.16, 8.43, 10.85], "O50": [7.64, 8.42, 0.37], "O51": [4.57, 5.13, 5.78], "O52": [6.71, 3.13, 4.75], "O53": [9.6, 1.11, 2.65], "O54": [2.24, 4.91, 9.64], "O55": [4.41, 5.82, 2.05], "O56": [9.76, 5.34, 6.28], "O57": [11.77, 2.39, 3.24], "O58": [9.77, 10.25, 0.97], "O59": [2.67, 7.62, 7.2], "O60": [8.24, 7.52, 5.2], "O61": [10.84, 5.45, 0.23], "O62": [4.05, 9.81, 6.74], "O63": [7.81, 10.37, 10.43], "O64": [10.66, 1.94, 9.59], "O65": [0.79, 3.28, 0.23], "O66": [5.9, 7.36, 6.23], "O67": [2.18, 6.11, 0.66], "O68": [10.77, 6.39, 3.15], "O69": [6.58, 1.52, 6.77], "O70": [6.47, 0.42, 4.32], "O71": [4.89, 1.89, 2.09], "O72": [7.13, 4.95, 10.31], "O73": [6.96, 5.07, 7.14], "O74": [2.68, 8.84, 4.7], "O75": [7.47, 2.58, 9.24], "O76": [2.68, 0.6, 3.01], "O77": [1.42, 9.88, 6.72], "O78": [2.5, 3.5, 5.28], "O79": [9.9, 3.74, 2.1], "O80": [10.26, 10.76, 8.91], "O81": [7.21, 1.38, 1.05], "O82": [5.1, -0.34, 9.29], "O83": [2.03, 6.26, 3.23], "O84": [5.51, 2.39, 11.3], "O85": [0.24, 10.82, 4.57], "O86": [9.04, 3.42, 11.34], "O87": [2.29, 0.83, 6.03], "O88": [9.29, 4.47, 8.9], "O89": [9.38, 9.58, 4.1], "O90": [4.91, 8.66, 11.22], "Si91": [6.12, 2.6, 1.15], "Si92": [6.63, 7.56, 4.73], "Si93": [2.94, 5.83, 10.77], "Si94": [0.93, 11.26, 5.9], "Si95": [3.02, 6.6, 2.03], "Si96": [10.56, 0.88, 8.4], "Si97": [10.17, 2.49, 3.23], "Si98": [5.58, 5.83, 6.78], "Si99": [6.15, 1.7, 5.23], "Si100": [3.16, 2.26, 5.98], "Si101": [2.76, 8.93, 6.3], "Si102": [3.22, 1.8, 2.07], "Si103": [3.91, 9.25, 0.87], "Si104": [1.92, 8.78, 10.65], "Si105": [1.44, 1.59, 11.42], "Si106": [9.08, 8.95, 5.56], "Si107": [8.24, 3.81, 9.94], "Si108": [8.0, 8.72, 10.49], "Si109": [11.24, 5.53, 6.93], "Si110": [9.53, 4.71, 0.82], "Cl111": [9.01, 0.42, 5.47]}}, "gap_in_hse06_ev": 5.53, "gap_in_r2scan_ev": 4.51, "levels": [{"charges": "+1/0", "above_valence_edge_in_hse06_ev": 2.09, "below_conduction_edge_in_hse06_ev": 3.44, "above_valence_edge_in_r2scan_ev": 1.33}, {"charges": "0/−1", "above_valence_edge_in_hse06_ev": 0.9, "below_conduction_edge_in_hse06_ev": 4.63, "above_valence_edge_in_r2scan_ev": 0.37}, {"charges": "+1/−1", "above_valence_edge_in_hse06_ev": 1.49, "below_conduction_edge_in_hse06_ev": 4.04, "above_valence_edge_in_r2scan_ev": 0.85}], "vertical_levels": [{"from_charge": "+1", "to_charge": "0", "above_valence_edge_in_hse06_ev": 5.54, "below_conduction_edge_in_hse06_ev": -0.01, "notes_on_hse06": ["Here it lies within the conduction band."]}, {"from_charge": "0", "to_charge": "−1", "above_valence_edge_in_hse06_ev": 3.29, "below_conduction_edge_in_hse06_ev": 2.24}], "u_by_charge_in_hse06_ev": {"0": -1.19}, "states_in_hse06": [{"charge": "+1", "unpaired_electrons": 0, "carriers": "on or beside the defect", "lowest_of_the_charges_tried_at_fermi_levels": "below 1.49 eV", "formation_energy_in_hse06_ev": -1.05, "formation_energy_in_r2scan_ev": -0.62, "correction_included_in_hse06_ev": 0.28, "bonds_of_the_added_Cl": "O at 1.64, La at 2.90 Å", "new_bonds_between_anions": ["O58–Cl111 at 1.64 Å"], "other_minima": [{"uncorrected_energy_over_this_in_hse06_ev": 0.17, "unpaired_electrons": 0}, {"uncorrected_energy_over_this_in_hse06_ev": 1.13, "unpaired_electrons": 2}], "unpaired_electrons_tried_in_either_method": [0, 2], "starts": {"HSE06": 3, "r²SCAN": 37}, "largest_force_ev_per_angstrom": 0.048, "relaxed_positions_of_atoms_that_moved_over_0.15_angstrom": {"La1": [5.03, 4.19, 3.64], "La2": [4.51, 8.3, 8.97], "La3": [4.29, 10.05, 4.01], "La4": [0.45, 7.93, 4.06], "La6": [7.2, 10.78, 7.88], "La7": [5.86, -0.37, 11.65], "La8": [0.99, 4.37, 2.45], "La9": [8.35, 6.66, 8.16], "La10": [9.74, 0.64, 11.44], "La11": [11.4, 8.78, 8.34], "La12": [2.33, 5.37, 6.87], "La13": [11.94, 3.83, 9.82], "La14": [10.65, 7.77, 0.75], "La16": [3.26, 0.45, 8.54], "La17": [12.43, 11.23, 2.26], "La18": [9.22, 5.46, 3.79], "La19": [8.42, 3.15, 6.9], "La20": [7.95, 12.07, 3.52], "O23": [2.66, 7.41, 10.39], "O24": [5.95, 8.49, 4.03], "O25": [8.7, 5.87, 1.31], "O26": [8.5, 8.98, 7.12], "O27": [0.27, 6.03, 5.55], "O29": [11.48, 0.96, 7.13], "O30": [6.9, 8.29, 9.22], "O32": [4.26, 2.2, 5.22], "O33": [2.75, 1.34, 0.72], "O34": [9.3, 2.8, 4.22], "O35": [11.93, 9.01, 2.17], "O36": [10.71, 8.82, 5.8], "O37": [3.08, 3.26, 2.54], "O38": [3.29, 3.0, 7.55], "O39": [2.47, 9.77, 9.43], "O40": [0.17, 4.39, 7.48], "O42": [10.66, 6.69, 7.86], "O43": [6.91, 5.94, 3.96], "O45": [4.6, 6.07, 8.04], "O46": [3.35, 8.22, 2.12], "O47": [8.93, 0.97, 7.55], "O49": [12.12, 8.6, 10.67], "O50": [7.42, 8.45, 0.16], "O51": [4.53, 5.29, 5.61], "O52": [6.79, 2.54, 5.19], "O53": [9.9, 1.11, 2.3], "O55": [4.61, 5.97, 2.16], "O56": [9.62, 5.07, 6.16], "O57": [11.89, 2.42, 3.35], "O58": [9.63, 10.02, 0.75], "O59": [2.09, 7.76, 7.4], "O60": [8.46, 7.78, 4.8], "O61": [10.88, 5.42, -0.04], "O62": [3.95, 9.68, 6.94], "O63": [7.97, 10.4, 10.26], "O64": [10.53, 1.96, 9.45], "O65": [0.94, 3.29, 0.32], "O66": [6.39, 7.1, 6.3], "O67": [2.33, 6.08, 0.78], "O68": [11.03, 6.38, 2.84], "O69": [5.66, 1.39, 7.41], "O70": [5.92, 0.15, 5.1], "O71": [5.07, 1.77, 2.11], "O72": [7.21, 5.07, 10.28], "O73": [6.65, 4.73, 7.32], "O74": [2.54, 8.78, 4.95], "O75": [7.45, 2.73, 9.22], "O76": [2.83, 0.6, 3.18], "O77": [1.35, 10.18, 6.87], "O78": [2.11, 3.69, 5.26], "O79": [10.15, 3.8, 2.0], "O80": [10.43, 10.75, 8.92], "O81": [7.35, 1.4, 1.11], "O82": [5.17, -0.55, 9.49], "O83": [2.23, 6.2, 3.35], "O84": [5.56, 2.25, 11.25], "O85": [0.47, 10.89, 4.45], "O87": [2.17, 1.06, 6.21], "O89": [8.68, 10.44, 4.89], "O90": [4.8, 8.53, 11.35], "Si92": [6.83, 7.38, 4.7], "Si94": [0.85, 11.42, 5.87], "Si95": [3.16, 6.6, 2.14], "Si96": [10.36, 0.83, 8.31], "Si97": [10.34, 2.47, 3.02], "Si99": [5.65, 1.57, 5.82], "Si100": [2.87, 2.55, 6.04], "Si101": [2.52, 9.03, 6.53], "Si102": [3.39, 1.72, 2.19], "Si106": [9.14, 9.09, 5.63], "Si109": [11.07, 5.54, 6.79], "Si110": [9.66, 4.72, 0.72], "Cl111": [8.88, -1.6, 2.44]}}, {"charge": "0", "unpaired_electrons": 1, "carriers": "on or beside the defect", "formation_energy_in_hse06_ev": 1.04, "formation_energy_in_r2scan_ev": 0.71, "bonds_of_the_added_Cl": "La at 2.80, La at 2.88 Å", "atoms_with_most_spin": [{"atom": "O58", "spin": 0.81, "from_the_added_atom_angstrom": 2.5, "bonds": "La at 2.30, La at 2.37, La at 2.69 Å"}, {"atom": "Cl111", "spin": 0.16}], "other_minima": [{"uncorrected_energy_over_this_in_hse06_ev": -0.27, "unpaired_electrons": 1, "carriers": "some trapped elsewhere in the film"}], "unpaired_electrons_tried_in_either_method": [1], "starts": {"HSE06": 2, "r²SCAN": 28}, "largest_force_ev_per_angstrom": 0.022, "relaxed_positions_of_atoms_that_moved_over_0.15_angstrom": {"La3": [4.14, 10.04, 3.95], "La6": [7.45, 10.92, 7.92], "La7": [5.81, -0.27, 11.61], "La8": [0.9, 4.43, 2.32], "La9": [8.3, 6.59, 8.27], "La11": [11.25, 8.8, 8.35], "La12": [2.28, 5.37, 6.95], "La14": [10.58, 7.87, 0.77], "La15": [6.33, 6.44, 0.6], "La16": [3.34, 0.42, 8.47], "La17": [12.27, 11.13, 2.16], "La18": [9.09, 5.49, 3.77], "La20": [8.0, 11.89, 3.54], "O24": [5.81, 8.49, 4.15], "O26": [8.54, 8.86, 7.38], "O27": [0.29, 6.11, 5.66], "O29": [11.57, 0.99, 7.17], "O30": [6.9, 8.1, 9.47], "O32": [4.24, 2.23, 5.18], "O34": [9.29, 2.8, 4.27], "O35": [12.14, 8.86, 2.14], "O36": [10.59, 8.88, 5.84], "O37": [2.96, 3.29, 2.56], "O38": [3.36, 2.91, 7.57], "O39": [2.58, 9.78, 9.39], "O40": [0.1, 4.34, 7.47], "O41": [2.0, 1.67, 9.86], "O42": [10.63, 6.64, 7.97], "O43": [6.79, 5.96, 4.11], "O45": [4.54, 6.0, 8.13], "O46": [3.37, 8.25, 2.08], "O47": [9.05, 1.24, 7.51], "O49": [12.17, 8.59, 10.58], "O51": [4.45, 5.29, 5.67], "O52": [6.78, 2.52, 5.06], "O53": [9.88, 1.13, 2.34], "O55": [4.55, 5.99, 2.12], "O56": [9.61, 5.15, 6.14], "O57": [11.87, 2.5, 3.32], "O58": [10.31, 10.21, 0.56], "O59": [2.1, 7.74, 7.44], "O60": [8.31, 7.79, 5.01], "O61": [10.81, 5.44, 0.02], "O62": [3.91, 9.66, 6.88], "O65": [0.98, 3.34, 0.21], "O66": [6.25, 7.13, 6.45], "O68": [10.91, 6.37, 2.91], "O69": [5.74, 1.22, 7.21], "O70": [5.81, 0.19, 4.75], "O73": [6.59, 4.7, 7.33], "O74": [2.45, 8.72, 4.96], "O77": [1.31, 10.15, 6.86], "O78": [2.08, 3.68, 5.36], "O79": [10.06, 3.8, 2.01], "O81": [7.3, 1.42, 1.2], "O82": [5.29, -0.55, 9.41], "O85": [0.41, 10.9, 4.44], "O87": [2.21, 1.01, 6.16], "O89": [8.36, 10.51, 5.43], "O90": [4.88, 8.5, 11.36], "Si92": [6.7, 7.4, 4.84], "Si94": [0.86, 11.4, 5.86], "Si96": [10.42, 0.94, 8.31], "Si97": [10.31, 2.5, 3.05], "Si98": [5.45, 5.73, 6.82], "Si99": [5.63, 1.52, 5.64], "Si100": [2.88, 2.53, 6.06], "Si101": [2.48, 8.99, 6.53], "Si102": [3.32, 1.76, 2.18], "Si104": [1.94, 8.86, 10.53], "Si105": [1.59, 1.62, 11.42], "Si106": [9.0, 9.08, 5.83], "Si109": [11.04, 5.55, 6.82], "Cl111": [9.09, -1.81, 2.93]}}, {"charge": "−1", "unpaired_electrons": 0, "lowest_of_the_charges_tried_at_fermi_levels": "above 1.49 eV", "formation_energy_in_hse06_ev": 1.94, "formation_energy_in_r2scan_ev": 1.08, "correction_included_in_hse06_ev": -0.04, "bonds_of_the_added_Cl": "La at 2.73, La at 2.77, La at 2.89, La at 3.31 Å", "unpaired_electrons_tried_in_either_method": [0], "starts": {"HSE06": 1, "r²SCAN": 23}, "largest_force_ev_per_angstrom": 0.024, "relaxed_positions_of_atoms_that_moved_over_0.15_angstrom": {"La4": [0.39, 7.81, 4.07], "La6": [7.59, 11.12, 7.89], "La9": [8.39, 6.6, 8.2], "La11": [11.2, 8.88, 8.35], "La14": [10.44, 8.13, 0.66], "La16": [3.17, 0.35, 8.47], "La17": [12.24, 11.2, 2.28], "La20": [8.14, 10.81, 2.92], "O24": [6.05, 8.8, 4.22], "O26": [8.77, 9.07, 7.53], "O30": [6.89, 8.01, 9.42], "O32": [4.42, 1.89, 5.13], "O36": [10.64, 8.66, 5.89], "O37": [2.92, 3.32, 2.55], "O39": [2.56, 9.66, 9.31], "O40": [0.13, 4.27, 7.48], "O41": [1.9, 1.54, 9.88], "O42": [10.79, 6.61, 8.2], "O43": [6.66, 6.15, 4.13], "O45": [4.6, 5.83, 8.2], "O49": [12.17, 8.59, 10.56], "O53": [9.7, 1.11, 2.76], "O55": [4.57, 5.98, 2.07], "O60": [8.17, 7.65, 5.56], "O64": [10.77, 2.04, 9.63], "O66": [5.88, 7.26, 6.45], "O68": [11.06, 6.04, 3.24], "O70": [6.26, 0.42, 4.27], "O73": [6.79, 4.88, 7.25], "O78": [2.31, 3.51, 5.41], "O80": [10.27, 10.91, 9.01], "O82": [5.28, -0.37, 9.21], "O83": [2.18, 6.2, 3.25], "O89": [8.53, 10.34, 5.24], "Si92": [6.62, 7.53, 4.95], "Si98": [5.47, 5.71, 6.84], "Si106": [9.08, 9.01, 5.92], "Cl111": [9.03, -3.04, 3.31]}}]}